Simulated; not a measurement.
{"material": "HfO2, as a (111) film at -3% biaxial strain", "series": ["Fluorite oxides, in a cell of 32 formula units, as a (111) film at -3% strain: the host changes", "HfO2, in a cell of 32 formula units, as a film at -3% strain: the film's plane changes", "HfO2, in a cell of 32 formula units, as a (111) film: the strain changes"], "method": "Plane-wave PAW DFT in our DFT code, with static nuclei, in a neutral periodic cell of 32 formula units, Hf32O64. Structures were searched with the learned potential PET-MAD, which also proposed the steps, and relaxed on r²SCAN+rVV10's forces at the k-point (¼, ¼, ¼). Values in r²SCAN, PBEsol and LDA are each relaxed again in that functional, on its own lattice, and HSE06's are single points on the r²SCAN+rVV10 structures. Energies, gaps and charges are taken on four k-points that include Γ, after a search for lower electronic states, which also tries spin in the main method, and in the others if the gap is narrow. A gap is between the last filled and the first empty level there, a defect's included. The smooth cutoff is centred at 570 eV, or 510 eV in HSE06. The film is a bulk cell with no surfaces, whose plane is held at this strain from the same composition's stress-free polar phase (positive is tensile). It can stretch and shear out of that plane. The polar phase's long axis is a, its polar and spacer layers alternate along b, and its polar axis is c. Space groups are those of the pure oxides. Each phase was tested for a plateau by relaxing its atoms further, towards 0.001 eV/Å, and then its cell if they moved, and any fall of over 0.5 meV per formula unit was kept. VASP 6.6.1 repeated the r²SCAN+rVV10 points at (¼, ¼, ¼) and 600 eV. Coordinations are Hoppe's effective ones, with their weighted bond lengths. Each rival phase is clamped to the same plane, in the lowest of the orientations that fit it best. The polar phase has the film's named orientation, and is listed again in its own lowest one, which is the fair match for its rivals. Lattices are in the first one's axes. The other methods keep the main one's orientations, which needn't be their lowest, as the functionals differ in how far they favour a denser one. A phase that wasn't found may last in an orientation that fits less well. Two cells' levels are lined up by the mean electrostatic potential at their O atoms. There is no vibrational, surface or interface energy.", "known_errors": ["The checks against measurements give mean differences, for r²SCAN+rVV10 unless another method is named. Our marks were set beforehand. A value's is in brackets, and changes between compositions or stresses have to be within 50% of their size, with 80% going the right way.", "The polar phase's lattice constants, against measured ones of HfO2 with Ce, Y or Zr and of ZrO2: 0.6% off on 16 values (mark 1%). This met our marks.", "The HSE06 gap, against a film of Hf0.5Zr0.5O2: 6% too high on 1 value (mark 10%). This met our marks.", "The tetragonal phase's energy over the monoclinic's at 0 K, against the heats of that change in hot HfO2 and ZrO2: 28% too high on 2 values (mark 30%); the change is 98% off. This missed our marks.", "Whether the dopants with which one lab found a high remanent polarisation (Y, La, Sr, Ba, Nd, Sm and Er) favour polar over monoclinic HfO2, at 6.25%, more than those with a low one (Al, Ga, In, Mg, Co and Ni): 42 of 42 pairs go the right way. This met our marks. The order within either group wasn't tested.", "Which way HfO2's phases move with more Y, Sr, Ba, Mg or Ce, against experiment: 5 of 6 go the right way. This met our marks. The wrong one is Mg's.", "Other dopants weren't checked, nor the effects of vacancies or strain.", "VASP's r²SCAN+rVV10 differs by 6% on 23 energies (of 36 meV per formula unit on average).", "In undoped crystals, on 33 energies (of 47 meV per formula unit on average), the differences from the RPA are 6% for r²SCAN+rVV10, 33% for r²SCAN, 13% for PBEsol, 35% for LDA and 50% for HSE06.", "A doped cell's stress-free phases are searched twice, the second time harder. So a lower form may remain.", "Another quasi-random arrangement of the dopants changed 84 energies between phases by 24% on average, and 28 meV per formula unit at most."], "doubts": ["Some of these results are doubtful; see the notes after them."], "energy_over_the_polar_phase_meV_per_formula_unit": {"monoclinic (P2₁/c)": {"r²SCAN+rVV10": -11.6, "r²SCAN": -30.7, "PBEsol": -22.3, "LDA": -6.4, "HSE06": -49.2, "r²SCAN+rVV10 in VASP": -5.9, "methods_agree_on_the_sign": "yes"}, "antipolar orthorhombic (Pbca)": {"r²SCAN+rVV10": -29.8, "r²SCAN": -26.3, "PBEsol": -25.8, "LDA": -27.5, "HSE06": -24.7, "r²SCAN+rVV10 in VASP": -30.5, "methods_agree_on_the_sign": "yes"}, "tetragonal (P4₂/nmc)": {"r²SCAN+rVV10": -7.5, "r²SCAN": -24.0, "PBEsol": -21.9, "LDA": -5.9, "HSE06": -54.3, "r²SCAN+rVV10 in VASP": 3.7, "methods_agree_on_the_sign": "yes"}, "best-oriented polar": {"r²SCAN+rVV10": -0.9, "r²SCAN": -1.0, "PBEsol": -0.8, "LDA": -0.8, "HSE06": -1.1, "r²SCAN+rVV10 in VASP": -0.8, "methods_agree_on_the_sign": "too close to tell"}}, "lowest_of_these": {"r²SCAN+rVV10": "antipolar", "r²SCAN": "monoclinic", "PBEsol": "antipolar", "LDA": "antipolar", "HSE06": "tetragonal", "r²SCAN+rVV10 in VASP": "antipolar"}, "changes": {"from": "HfO2, as a (111) film at 0% biaxial strain", "the monoclinic (P2₁/c) phase's energy over that of the polar phase in the film's named orientation, in meV per formula unit": {"r²SCAN+rVV10": -58.7, "r²SCAN": -55.1, "PBEsol": -58.0, "LDA": -64.8, "HSE06": -58.9, "methods_agree_on_the_sign": "yes", "note": "In the other case a cell that this rests on has partly collapsed towards another phase or variant."}, "the antipolar orthorhombic (Pbca) phase's energy over that of the polar phase in the film's named orientation, in meV per formula unit": {"r²SCAN+rVV10": -10.7, "r²SCAN": -11.0, "PBEsol": -9.7, "LDA": -9.4, "HSE06": -10.7, "methods_agree_on_the_sign": "yes"}, "the tetragonal (P4₂/nmc) phase's energy over that of the polar phase in the film's named orientation, in meV per formula unit": {"r²SCAN+rVV10": -89.3, "r²SCAN": -107.0, "PBEsol": -97.8, "LDA": -75.5, "HSE06": -132.0, "methods_agree_on_the_sign": "yes"}, "the best-oriented polar phase's energy over that of the polar phase in the film's named orientation, in meV per formula unit": {"r²SCAN+rVV10": -0.9, "r²SCAN": -1.0, "PBEsol": -0.8, "LDA": -0.8, "HSE06": -1.1, "methods_agree_on_the_sign": "too close to tell"}, "the polar phase's gap, in eV": {"r²SCAN+rVV10": -0.04, "r²SCAN": -0.03, "PBEsol": -0.05, "LDA": -0.07, "HSE06": -0.04, "methods_agree_on_the_sign": "too close to tell"}, "the polar phase's last filled and first empty levels, in eV": {"HSE06": [0.04, -0.01]}}, "phases": {"polar orthorhombic (Pca2₁)": {"search": "PET-MAD relaxed 1 start, of which 1 kept this phase, and r²SCAN+rVV10 refined 1.", "r²SCAN+rVV10": {"a_b_c_A": [5.16, 4.965, 4.995], "angles_deg": [87.7, 87.9, 87.9], "volume_per_cation_site_A3": 31.93, "by_element": {"Hf": {"coordination": 6.8, "bond_A": 2.109, "bader_charge_e": 2.72}, "O": {"coordination": 3.4, "bond_A": 2.107, "bader_charge_e": -1.36}}, "mean_anion_shifts_from_fluorite_A": {"tetragonal_along_a": 0.346, "polar_along_c": 0.304, "antipolar_along_c": 0.301}, "mean_stress_in_the_plane_GPa": -14.4}, "r²SCAN": {"a_b_c_A": [5.175, 4.978, 5.013], "angles_deg": [87.7, 87.9, 87.9]}, "PBEsol": {"a_b_c_A": [5.158, 4.966, 4.996], "angles_deg": [87.7, 87.9, 87.9]}, "LDA": {"a_b_c_A": [5.114, 4.925, 4.95], "angles_deg": [87.7, 87.9, 87.9]}, "gap_eV": {"r²SCAN+rVV10": 4.94, "r²SCAN": 4.95, "PBEsol": 4.33, "LDA": 4.3, "HSE06": 6.1}}, "monoclinic (P2₁/c)": {"search": "PET-MAD relaxed 2 starts, of which 2 kept this phase, and r²SCAN+rVV10 refined 2.", "r²SCAN+rVV10": {"a_b_c_A": [5.005, 5.126, 5.322], "angles_deg": [82.7, 86.0, 87.9], "volume_per_cation_site_A3": 33.76, "by_element": {"Hf": {"coordination": 6.4, "bond_A": 2.104, "bader_charge_e": 2.72}, "O": {"coordination": 3.3, "bond_A": 2.109, "bader_charge_e": -1.36}}, "mean_stress_in_the_plane_GPa": -6.7}, "r²SCAN": {"a_b_c_A": [5.017, 5.14, 5.344], "angles_deg": [82.6, 86.0, 87.9]}, "PBEsol": {"a_b_c_A": [5.007, 5.127, 5.326], "angles_deg": [82.6, 85.9, 87.8]}, "LDA": {"a_b_c_A": [4.963, 5.085, 5.271], "angles_deg": [82.7, 86.0, 87.8]}, "gap_eV": {"r²SCAN+rVV10": 5.03, "r²SCAN": 5.07, "PBEsol": 4.46, "LDA": 4.39, "HSE06": 6.21}, "last_filled_and_first_empty_levels'_shifts_from_the_polar_phase_eV": {"HSE06": [-0.11, 0.0]}}, "antipolar orthorhombic (Pbca)": {"search": "PET-MAD relaxed 2 starts, of which 2 kept this phase, and r²SCAN+rVV10 refined 2.", "r²SCAN+rVV10": {"a_b_c_A": [5.161, 4.942, 4.994], "angles_deg": [88.0, 87.9, 88.2], "volume_per_cation_site_A3": 31.79, "by_element": {"Hf": {"coordination": 6.8, "bond_A": 2.111, "bader_charge_e": 2.72}, "O": {"coordination": 3.4, "bond_A": 2.11, "bader_charge_e": -1.36}}, "mean_stress_in_the_plane_GPa": -13.7}, "r²SCAN": {"a_b_c_A": [5.173, 4.956, 5.01], "angles_deg": [87.9, 87.9, 88.2]}, "PBEsol": {"a_b_c_A": [5.16, 4.943, 4.994], "angles_deg": [88.0, 87.9, 88.2]}, "LDA": {"a_b_c_A": [5.117, 4.902, 4.948], "angles_deg": [88.0, 87.8, 88.1]}, "gap_eV": {"r²SCAN+rVV10": 4.91, "r²SCAN": 4.9, "PBEsol": 4.29, "LDA": 4.27, "HSE06": 6.07}, "last_filled_and_first_empty_levels'_shifts_from_the_polar_phase_eV": {"HSE06": [-0.14, -0.17]}}, "tetragonal (P4₂/nmc)": {"search": "PET-MAD relaxed 2 starts, of which 2 kept this phase, and r²SCAN+rVV10 refined 1.", "r²SCAN+rVV10": {"a_b_c_A": [5.127, 5.11, 5.363], "angles_deg": [82.4, 84.4, 86.8], "volume_per_cation_site_A3": 34.62, "by_element": {"Hf": {"coordination": 6.1, "bond_A": 2.111, "bader_charge_e": 2.72}, "O": {"coordination": 3.1, "bond_A": 2.115, "bader_charge_e": -1.36}}, "mean_stress_in_the_plane_GPa": 3.7}, "r²SCAN": {"a_b_c_A": [5.147, 5.134, 5.412], "angles_deg": [82.0, 84.0, 86.6]}, "PBEsol": {"a_b_c_A": [5.137, 5.12, 5.384], "angles_deg": [82.1, 84.0, 86.5]}, "LDA": {"a_b_c_A": [5.087, 5.065, 5.296], "angles_deg": [82.6, 84.5, 86.7]}, "gap_eV": {"r²SCAN+rVV10": 5.45, "r²SCAN": 5.47, "PBEsol": 4.85, "LDA": 4.8, "HSE06": 6.62}, "last_filled_and_first_empty_levels'_shifts_from_the_polar_phase_eV": {"HSE06": [-0.28, 0.24]}}, "non-polar orthorhombic (Pbcn)": {"search": "PET-MAD relaxed 2 starts, of which 0 kept this phase, and r²SCAN+rVV10 refined 1.", "not_found": "In r²SCAN+rVV10 it relaxed to a structure nearer to the monoclinic phase. It ended 0.22 Å rms from the pure monoclinic phase, with 0 atoms over 0.7 Å from its sites, and 42% of the way to the tetragonal phase. That end lies at -11.6 meV per formula unit from the polar phase."}, "best-oriented polar": {"search": "PET-MAD relaxed 3 starts, of which 3 kept this phase, and r²SCAN+rVV10 refined 1.", "r²SCAN+rVV10": {"a_b_c_A": [5.161, 4.99, 4.973], "angles_deg": [87.7, 88.1, 87.7], "volume_per_cation_site_A3": 31.95, "by_element": {"Hf": {"coordination": 6.8, "bond_A": 2.109, "bader_charge_e": 2.72}, "O": {"coordination": 3.4, "bond_A": 2.108, "bader_charge_e": -1.36}}, "mean_stress_in_the_plane_GPa": -14.3}, "r²SCAN": {"a_b_c_A": [5.175, 5.005, 4.986], "angles_deg": [87.7, 88.2, 87.6]}, "PBEsol": {"a_b_c_A": [5.159, 4.989, 4.973], "angles_deg": [87.7, 88.1, 87.7]}, "LDA": {"a_b_c_A": [5.114, 4.945, 4.931], "angles_deg": [87.7, 88.1, 87.7]}, "gap_eV": {"r²SCAN+rVV10": 4.95, "r²SCAN": 4.95, "PBEsol": 4.34, "LDA": 4.31, "HSE06": 6.11}, "last_filled_and_first_empty_levels'_shifts_from_the_polar_phase_eV": {"HSE06": [0.0, 0.0]}}}, "r²SCAN+rVV10_structure_of_the_polar_phase": {"cell_A": [[10.317, 0.191, 0.203], [0.169, 9.927, 0.203], [0.169, 0.191, 9.988]], "fractional_positions": {"Hf": "0.0154 0.0071 0.0009; 0.0154 0.0071 0.5009; 0.9833 0.2418 0.2484; 0.9833 0.2418 0.7484; 0.0154 0.5071 0.0009; 0.0154 0.5071 0.5009; 0.9833 0.7418 0.2484; 0.9833 0.7418 0.7484; 0.2343 0.0114 0.2510; 0.2343 0.0114 0.7510; 0.2671 0.2398 0.9996; 0.2671 0.2398 0.4996; 0.2343 0.5114 0.2510; 0.2343 0.5114 0.7510; 0.2671 0.7398 0.9996; 0.2671 0.7398 0.4996; 0.5154 0.0071 0.0009; 0.5154 0.0071 0.5009; 0.4833 0.2418 0.2484; 0.4833 0.2418 0.7484; 0.5154 0.5071 0.0009; 0.5154 0.5071 0.5009; 0.4833 0.7418 0.2484; 0.4833 0.7418 0.7484; 0.7343 0.0114 0.2510; 0.7343 0.0114 0.7510; 0.7671 0.2398 0.9996; 0.7671 0.2398 0.4996; 0.7343 0.5114 0.2510; 0.7343 0.5114 0.7510; 0.7671 0.7398 0.9996; 0.7671 0.7398 0.4996", "O": "0.1293 0.1471 0.1239; 0.1192 0.1494 0.3756; 0.1293 0.1471 0.6239; 0.1192 0.1494 0.8756; 0.0652 0.4154 0.1881; 0.1866 0.4142 0.4353; 0.0652 0.4154 0.6881; 0.1866 0.4142 0.9353; 0.1293 0.6471 0.1239; 0.1192 0.6493 0.3756; 0.1293 0.6471 0.6239; 0.1192 0.6494 0.8756; 0.0652 0.9154 0.1881; 0.1866 0.9142 0.4353; 0.0652 0.9154 0.6881; 0.1866 0.9142 0.9353; 0.3811 0.1049 0.1268; 0.3689 0.1034 0.3753; 0.3811 0.1049 0.6267; 0.3689 0.1034 0.8753; 0.3131 0.3377 0.1834; 0.4374 0.3376 0.4353; 0.3131 0.3377 0.6834; 0.4374 0.3376 0.9353; 0.3811 0.6049 0.1268; 0.3689 0.6034 0.3753; 0.3811 0.6049 0.6267; 0.3689 0.6034 0.8753; 0.3131 0.8377 0.1834; 0.4374 0.8376 0.4353; 0.3131 0.8377 0.6834; 0.4374 0.8376 0.9353; 0.6293 0.1471 0.1239; 0.6192 0.1494 0.3756; 0.6293 0.1471 0.6239; 0.6192 0.1494 0.8756; 0.5653 0.4154 0.1881; 0.6866 0.4142 0.4353; 0.5652 0.4154 0.6881; 0.6866 0.4142 0.9353; 0.6293 0.6471 0.1239; 0.6192 0.6494 0.3756; 0.6293 0.6471 0.6239; 0.6192 0.6493 0.8756; 0.5652 0.9154 0.1881; 0.6866 0.9142 0.4353; 0.5652 0.9154 0.6881; 0.6866 0.9142 0.9353; 0.8811 0.1049 0.1268; 0.8689 0.1034 0.3753; 0.8811 0.1049 0.6267; 0.8689 0.1034 0.8753; 0.8132 0.3377 0.1834; 0.9374 0.3376 0.4353; 0.8131 0.3377 0.6834; 0.9374 0.3376 0.9353; 0.8811 0.6049 0.1267; 0.8689 0.6034 0.3753; 0.8811 0.6049 0.6268; 0.8689 0.6034 0.8753; 0.8131 0.8377 0.1834; 0.9374 0.8376 0.4353; 0.8131 0.8377 0.6834; 0.9374 0.8376 0.9353"}}, "notes_on_the_results": {"doubts": ["The cell that is listed as the monoclinic phase is strongly distorted, and lies 42% of the way to the tetragonal phase.", "The cell that is listed as tetragonal is so only on average. It has distorted with the cell's own period, and only 0% of the Hf and Zr that could have eight bonds keep them. An undistorted tetragonal phase would lie higher."]}, "run_times": ["one phase's search with PET-MAD, and its r²SCAN+rVV10 relaxations in our DFT code, 5 runs (96 atoms): 79 to 106 s each on 4 vCPUs (AMD EPYC).", "tighter r²SCAN+rVV10 relaxations of the phases in our DFT code, 6 runs (96 atoms): 50 to 200 s each on 8 vCPUs (AMD EPYC, Intel Xeon).", "one phase's r²SCAN+rVV10 relaxations in our DFT code as a clamped film, with starts and steps from PET-MAD, 6 runs (96 atoms): 82 to 211 s each on 4 vCPUs (AMD EPYC).", "r²SCAN+rVV10 single points in our DFT code, with a search for lower electronic states and Bader charges (96 atoms): 1,028 s on 16 vCPUs (AMD EPYC).", "the phases, bands and saddle relaxed again in r²SCAN, in our DFT code, with steps from PET-MAD (96 atoms): 939 s on 16 vCPUs (AMD EPYC).", "tighter r²SCAN relaxations of the phases in our DFT code (96 atoms): 239 s on 8 vCPUs (AMD EPYC).", "r²SCAN single points in our DFT code, with a search for lower electronic states (96 atoms): 313 s on 16 vCPUs (AMD EPYC).", "the phases, bands and saddle relaxed again in PBEsol, in our DFT code, with steps from PET-MAD (96 atoms): 693 s on 16 vCPUs (AMD EPYC).", "tighter PBEsol relaxations of the phases in our DFT code (96 atoms): 379 s on 8 vCPUs (Intel Xeon).", "PBEsol single points in our DFT code, with a search for lower electronic states (96 atoms): 86 s on 16 vCPUs (AMD EPYC).", "the phases, bands and saddle relaxed again in LDA, in our DFT code, with steps from PET-MAD (96 atoms): 836 s on 16 vCPUs (AMD EPYC).", "tighter LDA relaxations of the phases in our DFT code (96 atoms): 165 s on 8 vCPUs (AMD EPYC).", "LDA single points in our DFT code, with a search for lower electronic states (96 atoms): 65 s on 16 vCPUs (AMD EPYC).", "HSE06 single points in our DFT code, with a search for lower electronic states (96 atoms): 95 s on one H200.", "HSE06 single points in our DFT code, with a search for lower electronic states, 2 runs (96 atoms): 49 to 50 s each on one H100."]}